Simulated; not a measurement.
{"formula": "CaGdO2", "space_group": "R-3m", "property": "Mössbauer parameters", "of": {"nucleus": "155Gd"}, "method": {"name": "r²SCAN", "program": "dft", "known_error": "In our tests its isomer shifts missed 17 measured ones by 0.02 mm/s on average, of a range of 0.7."}, "notes": ["The parameters are for atoms at rest. Velocities are for the γ ray of 86.5 keV. The coupling is eQVzz, for the ground level's tabulated quadrupole moment Q of +1270 mb (Stone, IAEA, INDC(NDS)-0833, 2021).", "The isomer shift is against a source in SmPd₃, from the density at the nucleus by a straight line that is fitted to the measured shifts of 17 sites. Thirteen of those sites are in closely related silicides, and none is in an oxide. In our tests on three metals, Vzz was 0.4 to 1.6 times the measured one.", "Spin–orbit coupling is left out, which can move the gradients at and beside Gd. In our tests it moved some heavy elements' by next to nothing, and Bi's in Bi₂Se₃ by over half.", "The gradients are those of the magnetic state, whose order, uneven filling of the orbitals or slight distortion can give a site a gradient or an asymmetry that the structure's symmetry forbids.", "The remaining notes are on the crystal's structure and ground state.", "Without a U, r²SCAN can turn an insulating oxide or halide with moments into a metal.", "r²SCAN can choose the wrong magnetic order in a metal."], "caution": "The crystal's structure or ground state is in some doubt; see the notes after the results.", "values": {"sites": {"Gd": {"isomer_shift_mm_per_s": 0.67, "quadrupole_coupling_mm_per_s": -1.52, "Vzz_1e21_V_per_m2": -3.45, "asymmetry": 0.3, "Vzz_axis": "along c"}}}, "structure": {"cell": {"a": 3.387, "c": 17.025}, "sites": [["Ca", "3a", 0, 0, 0], ["Gd", "3b", 0, 0, 0.5], ["O", "6c", 0, 0, 0.2521]], "relaxed_in": "r²SCAN", "starting_structure": "a calculated one from the Alexandria database"}, "ground_state": {"method": "r²SCAN", "program": "dft", "energy_above_hull_meV_per_atom": 111, "magnetic_order": "antiferromagnetic"}, "notes_on_the_results": {"notes": ["No hyperfine field is given, since in our tests at Eu and Gd its contact part was 3 to 8 times the whole measured field.", "The remaining notes are on the crystal's structure and ground state.", "In its magnetic order, a distortion strains the crystal by up to 0.3% and shifts atoms by up to 0.01 Å, which is averaged out in the structure that is given."]}, "run_times": {"this_property": ["r²SCAN single point with electric field gradients, 2 runs (16 atoms, spin-polarised): 36 s (392 k-points) and 71 s (880 k-points) on 16 vCPUs (AMD EPYC)."]}}